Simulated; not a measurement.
{"kind": "a ferroelectric domain wall in a random alloy", "material": "Al₀.₇₅₀Y₀.₂₅₀N", "phase": "wurtzite (P6₃mc), whose non-polar parent has flat hexagonal layers. That phase is assumed, and needn't be the stable one, nor switch in practice", "condition": "on its own relaxed lattice", "wall": "180° wall on (21-30), an IDB* with a kink every 2½ cells, whose step moves those kinks", "method": "Plane-wave PAW DFT at 0 K, with no applied field and no zero-point energy, in the DFT code, whose builds are named with the runs below. The main method is r²SCAN+rVV10, on whose forces the structures were relaxed. The periodic cell has 216 sites and two walls, and is 29 Å long. It holds one random arrangement (number 3), with the guests spread evenly over the planes, and its lattice is the single domain's, relaxed in the host's shape. The wall's energy is the mean of four walls, from two cells in which the domains have changed places, so that the alloy's local preference for either domain cancels. One wall was then put at four places, 1.1 Å apart, which climbing elastic bands join. The learned potential PET-MAD proposed starts and steps. It relaxed 6 shaken copies of each single domain, 11 of each place of the wall and several starting paths for each band, and DFT tried the lowest. A copy of a single domain in which a row had reversed wasn't counted, though in a rich alloy one can be lower. The values in r²SCAN, PBEsol, LDA and HSE06 are single points on the main method's structures, stretched as each one's lattice of the pure host is, which tend to agree better than separate relaxations would. In a rich alloy the pure host's stretch leaves the other methods under stress. The DFT code's energies are on a shifted 2×2×1 k-mesh, at a cutoff of 540 eV (510 in HSE06). Its search for lower electronic states was on for each of those points, which were closed shells, without spin. Each step reverses only two columns, so its barrier goes by the few cations in those, and no mean is given.", "numerical_checks": "One arrangement in a small cell is only a sample. Along one series of AlScN the wall's energy strayed from a smooth trend by up to about 20%. Barriers hold only for the cell that is named, since in AlN eight lone defects' effects on one changed by 100% of their mean size, on average, in a cell of twice the area.", "series": ["The 180° wall on (21-30), an IDB* with a kink every 2½ cells, whose step moves those kinks, in AlN alloyed with Y, in arrangement 3, changing the share of its Al that is replaced", "The 180° wall on (21-30), an IDB* with a kink every 2½ cells, whose step moves those kinks, in AlN with about 25% of its Al replaced, in arrangement 3, changing the guests"], "lab_check": "No measured barrier or binding energy was found, nor any directly measured wall energy, so those are unchecked. The main method met five of six marks on walls' structure and gap, which were set beforehand. At GaN's (10-10) wall one domain's Ga layers lie 7.5 pm along c from the other's N layers, against a measured 8 ± 1 (7% less), and the wall expands by 4.7 pm, against 0 ± 4, which is the miss (1.7% of the planes' spacing; Labat et al., doi:10.1021/acsnano.5b03857). That plane is lower than (11-20), as is seen. The gap there is unchanged within 0.4%, where luminescence suggests a fall of 0.55% (arXiv:1607.04036). That met its mark only barely, so small changes of a gap shouldn't be trusted. In GaN with 31% Sc, the steps between facing columns are 2% larger for the metals, and 15% smaller for N, than those imaged in a film that its authors modelled at that share (arXiv:2312.08645).", "doubts": ["Some of these results are doubtful; see the notes after them."], "wall_energy_mJ_per_m2": {"r²SCAN+rVV10": 158, "r²SCAN": 149, "PBEsol": 152, "LDA": 160, "HSE06": 146}, "agreement": "The methods agree on the sign of the wall's energy, and span 9% of the largest value.", "frame": "The wall lies in the xy plane, with the domain A above it and B below, and a step moves it upwards, so that B grows. From the non-polar parent, A's cations are shifted against its anions towards +x, and B's towards −x, and at a 90° wall both towards +z as well. A row is a line of atoms along x.", "steps": [{"band": 1, "cations_in_the_rows_that_reverse": {"Al": 3, "Y": 1}, "top_over_its_first_and_last_end_eV": {"r²SCAN+rVV10": [0.422, 0.534], "r²SCAN": [0.433, 0.532], "PBEsol": [0.375, 0.469], "LDA": [0.392, 0.489], "HSE06": [0.413, 0.525]}, "highest_climb_between_its_images_upwards_and_downwards_eV": {"r²SCAN+rVV10": [0.69, 0.53]}}, {"band": 2, "cations_in_the_rows_that_reverse": {"Al": 3, "Y": 1}, "barrier_upwards_and_downwards_eV": {"r²SCAN+rVV10": [0.773, 0.922], "r²SCAN": [0.77, 0.93], "PBEsol": [0.709, 0.84], "LDA": [0.738, 0.858], "HSE06": [0.757, 0.922]}}, {"band": 3, "cations_in_the_rows_that_reverse": {"Y": 1, "Al": 3}, "barrier_upwards_and_downwards_eV": {"r²SCAN+rVV10": [0.939, 0.703], "r²SCAN": [0.944, 0.697], "PBEsol": [0.859, 0.631], "LDA": [0.882, 0.657], "HSE06": [0.939, 0.696]}}], "in_r²SCAN+rVV10": {"lattice_Å": {"a": 3.278, "c": 5.148}, "shift_between_the_domains_as_a_share_of_the_pure_host's": 0.985, "wall's_area_in_the_cell_Å2": 89.3, "pure_host's_wall_energy_mJ_per_m2": 292, "bonds_and_charges": {"about": "An ion's neighbours are the counter-ions within 1.27 times the mean of its three shortest bonds.", "in_a_single_domain": {"Y": {"ions_by_number_of_neighbours": {"4": 25, "5": 2}, "shortest_mean_longest_bond_Å": [2.136, 2.22, 2.74], "least_and_most_Bader_charge": [1.92, 2.01]}, "N": {"least_and_most_Bader_charge": [-2.5, -2.05]}, "Al": {"ions_by_number_of_neighbours": {"4": 81}, "shortest_mean_longest_bond_Å": [1.826, 1.923, 2.095], "least_and_most_Bader_charge": [2.47, 2.5]}}, "within_2.9_Å_of_the_walls": {"Y": {"ions_by_number_of_neighbours": {"4": 9, "5": 3}, "shortest_mean_longest_bond_Å": [2.129, 2.24, 2.775], "least_and_most_Bader_charge": [1.95, 2.0]}, "N": {"least_and_most_Bader_charge": [-2.5, -2.19]}, "Al": {"ions_by_number_of_neighbours": {"4": 36}, "shortest_mean_longest_bond_Å": [1.813, 1.922, 2.176], "least_and_most_Bader_charge": [2.47, 2.5]}}}}, "gap_on_the_k-mesh,_which_misses_Γ,_in_a_single_domain_and_with_the_walls_eV": {"r²SCAN+rVV10": [3.86, 3.65], "HSE06": [4.67, 4.47]}, "structure_in_r²SCAN+rVV10": {"about": "The atoms within 2.9 Å of the plane where the domains were joined, in Å.", "cell": [[10.297, 0.0, 0.0], [0.0, 8.674, 0.0], [0.002, 3.313, 29.107]], "atoms": ["Y -0.203 2.404 -2.892", "N 7.906 2.524 -2.550", "Al 2.091 4.454 -2.629", "N 0.203 4.531 -2.580", "Al 7.386 4.322 -2.456", "N 5.520 4.127 -2.671", "Al -0.399 7.981 -1.872", "N 2.980 7.715 -1.989", "Al 4.858 8.111 -1.834", "N 7.960 8.127 -1.733", "Y 2.489 1.095 -1.392", "N 0.236 0.947 -1.325", "Al 7.283 1.255 -1.351", "N 5.109 1.310 -1.422", "Al -0.482 4.991 -0.908", "N 2.814 4.978 -0.987", "Y 5.076 4.987 -0.693", "N 7.772 5.059 -0.691", "Al 2.227 6.682 -0.571", "N 0.261 6.676 -0.676", "Al 7.361 6.952 -0.363", "N 5.482 7.140 -0.361", "Al 0.182 1.817 0.318", "N 2.054 1.611 0.681", "Al 5.389 1.843 0.496", "N 7.268 1.889 0.419", "Y 2.648 3.678 0.816", "N -0.369 3.636 0.403", "Al 7.964 3.664 0.683", "N 4.895 3.563 0.977", "Y 0.137 7.566 1.322", "N 2.446 7.345 1.396", "Al 5.470 7.501 1.500", "N 7.470 7.500 1.475", "Al 2.953 0.527 1.872", "N -0.636 0.916 1.662", "Al 7.855 0.704 1.797", "N 4.878 0.596 1.874", "Y 0.011 4.309 2.599", "N 2.251 4.423 2.799", "Al 5.491 4.312 2.583", "N 7.502 4.334 2.516", "Al 2.906 6.169 2.880", "Al 7.938 6.284 2.872", "N 4.880 6.180 2.844"]}, "notes_on_the_results": {"doubts": ["Band 1 passes a form that lies at least 156 meV below both its ends (23% of its height), which the values leave out."]}, "run_times": ["r²SCAN+rVV10 relaxation of the unit cell, with starts or steps proposed by the learned potential PET-MAD, and its Berry phases (4 atoms): 26 s on 8 vCPUs (AMD EPYC).", "r²SCAN+rVV10 relaxations and elastic bands of a clean wall in the DFT code, with starts or steps proposed by the learned potential PET-MAD (108 atoms): 710 s on 8 vCPUs (AMD EPYC).", "r²SCAN+rVV10 single points, with a search for lower electronic states (108 atoms): 142 s on 8 vCPUs (AMD EPYC).", "r²SCAN+rVV10 relaxations of the alloy's two single domains, in the DFT code, with starts or steps proposed by the learned potential PET-MAD (216 atoms): 1,216 s on 16 vCPUs (Intel Xeon).", "r²SCAN+rVV10 relaxations of the alloy with the wall at one place, in the DFT code, with starts or steps proposed by the learned potential PET-MAD, 5 runs (216 atoms): 260 to 394 s each on 16 vCPUs (AMD EPYC, Intel Xeon).", "r²SCAN+rVV10 elastic bands of one step of the wall, in the DFT code, with starts or steps proposed by the learned potential PET-MAD, 3 runs (216 atoms): 1,337 to 5,472 s each on 16 vCPUs (Intel Xeon).", "r²SCAN+rVV10 single points, with a search for lower electronic states (216 atoms): 1,894 s on 16 vCPUs (Intel Xeon).", "r²SCAN relaxation of the unit cell, with starts or steps proposed by the learned potential PET-MAD, and its Berry phases (4 atoms): 22 s on 8 vCPUs (AMD EPYC).", "r²SCAN single points, with a search for lower electronic states (216 atoms): 2,104 s on 16 vCPUs (Intel Xeon).", "PBEsol relaxation of the unit cell, with starts or steps proposed by the learned potential PET-MAD, and its Berry phases (4 atoms): 20 s on 8 vCPUs (AMD EPYC).", "PBEsol single points, with a search for lower electronic states (216 atoms): 883 s on 16 vCPUs (Intel Xeon).", "LDA relaxation of the unit cell, with starts or steps proposed by the learned potential PET-MAD, and its Berry phases (4 atoms): 17 s on 8 vCPUs (AMD EPYC).", "LDA single points, with a search for lower electronic states (216 atoms): 860 s on 16 vCPUs (Intel Xeon).", "HSE06 relaxation of the unit cell, with starts or steps proposed by the learned potential PET-MAD (4 atoms): 19 s on 8 vCPUs (AMD EPYC).", "HSE06 single points, with a search for lower electronic states (216 atoms): 7,940 s on 16 vCPUs (AMD EPYC)."]}